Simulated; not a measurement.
{"formula": "CsSrCl3", "space_group": "Pm-3m", "property": "Seebeck coefficient against doping and temperature", "of": {"carriers": "electrons"}, "method": {"name": "Boltzmann equation at a constant relaxation time, on r²SCAN's bands with spin–orbit coupling and without rVV10", "program": "The DFT code and BoltzTraP2 26.3.1", "known_error": "In our only tests with gaps over 1 eV in r²SCAN, on three oxides and TiCoSb, whose gaps reach 2.2 eV, it fell short of all 14 measured coefficients, typically by a third."}, "notes": ["BoltzTraP2 interpolated the bands from 65 k-points that symmetry leaves distinct, and misses further points near the edges by about 3 meV.", "Each mass is that of one parabolic band with as many electrons and the same conductivity or Seebeck coefficient.", "While one sign of carrier conducts, the coefficient depends on how the relaxation time changes with energy, and not on its length. The second set of values has scattering in proportion to the density of states, which in doped crystals missed measurements by more, nearly always falling short, and sometimes had the wrong sign.", "The highest power factor is sought among the dopings of 10¹⁷ to 10²¹ per cm³ that give the coefficient the carriers' own sign, and leave the Fermi level within 0.5 eV of the gap.", "Doping only moves the Fermi level in the static crystal's bands, which is crude at 10²¹ per cm³. Phonon drag and polarons are left out, and whether the crystal can be so doped or so heated isn't calculated.", "The remaining notes are on the crystal's structure and ground state.", "The gap of a halide in r²SCAN+rVV10 is typically 25 to 35% too narrow, by our tests."], "caution": "Some of these results are doubtful; see the notes after them.", "values": {"net_doping_per_cm3": [1e+18, 1e+19, 1e+20, 1e+21], "seebeck_coefficient_microvolt_per_K": {"300 K": [-382, -194, -59, null], "600 K": [-472, -278, -110, null], "900 K": [-526, -330, -150, null]}, "seebeck_coefficient_with_scattering_by_density_of_states_microvolt_per_K": {"300 K": [-333, -152, -36, null], "600 K": [-424, -231, -74, null], "900 K": [-476, -280, -107, null]}, "conductivity_over_relaxation_time_1e18_per_ohm_m_s": {"300 K": [0.066, 0.65, 6.2, null], "600 K": [0.064, 0.64, 6.1, null], "900 K": [0.062, 0.62, 6.0, null]}, "fermi_level_above_the_conduction_band_bottom_eV": {"300 K": [-0.05, 0.02, 0.18, null], "600 K": [-0.15, -0.03, 0.17, null], "900 K": [-0.28, -0.1, 0.14, null]}, "conductivity_mass_in_electron_masses": {"300 K": [0.43, 0.43, 0.45, null], "600 K": [0.44, 0.44, 0.46, null], "900 K": [0.45, 0.46, 0.47, null]}, "seebeck_mass_in_electron_masses": {"300 K": [0.42, 0.42, 0.43, null], "600 K": [0.42, 0.43, 0.43, null], "900 K": [0.43, 0.43, 0.44, null]}, "highest_power_factor_over_relaxation_time_1e10_W_per_m_K2_s": {"300 K": 2.7, "600 K": 7.5, "900 K": 14}, "doping_at_that_power_factor_per_cm3": {"300 K": 2e+19, "600 K": 7e+19, "900 K": 1e+20}, "seebeck_coefficient_at_that_power_factor_microvolt_per_K": {"300 K": -131, "600 K": -130, "900 K": -130}, "gap_of_these_bands_eV": 5.81}, "structure": {"cell": {"a": 5.624}, "sites": [["Cs", "1a", 0, 0, 0], ["Sr", "1b", 0.5, 0.5, 0.5], ["Cl", "3c", 0, 0.5, 0.5]], "relaxed_in": "r²SCAN+rVV10", "starting_structure": "a calculated one from the Materials Cloud three-dimensional crystals database, as copied in the data set Massive Atomic Diversity"}, "ground_state": {"method": "r²SCAN+rVV10", "program": "dft", "energy_above_hull_meV_per_atom": 36, "magnetic_order": "none"}, "notes_on_the_results": {"notes": ["The bands have a gap of 5.81 eV, against a gap of 5.83 eV without spin–orbit coupling. Without spin–orbit coupling the ground state has a narrower gap, of 5.71 eV, but these bands' own was kept.", "Within 0.3 eV of their bottom, the conduction bands have minima at Γ (one valley).", "A null Seebeck coefficient at one doping is where the Fermi level would lie over 0.5 eV beyond the gap, which wasn't calculated.", "The remaining notes are on the crystal's structure and ground state.", "Another structure of this formula, one from the Materials Project in space group Pnma, lies 17 meV per atom below the crystal."]}, "run_times": {"this_property": ["r²SCAN single point, 2 runs (5 atoms): 6 s (54 k-points) and 7 s (256 k-points) on 4 vCPUs (AMD EPYC).", "r²SCAN single point with band energies, 2 runs (5 atoms, 54 k-points): 6 s (bands at 10 k-points) and 9 s (bands at 36 k-points) on 4 vCPUs (AMD EPYC).", "r²SCAN+SOC single point with band energies, 2 runs (5 atoms, 54 k-points): 10 s (bands at 8 k-points) and 16 s (bands at 19 k-points) on 4 vCPUs (Intel Xeon).", "r²SCAN+SOC single point with band energies (5 atoms, 54 k-points, bands at 78 k-points): 8 s on 16 vCPUs (AMD EPYC).", "BoltzTraP2, band interpolation and Boltzmann transport (5 atoms, 15 bands, 65 irreducible k-points): 5 s on 4 vCPUs (AMD EPYC).", "BoltzTraP2, band interpolation and search for valleys (5 atoms, 15 bands, 65 irreducible k-points): 2 s on 4 vCPUs (AMD EPYC).", "Together these used 6.2 vCPU-minutes."]}}